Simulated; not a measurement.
{"formula": "NbVTe4", "space_group": "P2/m", "property": "orbital make-up of the electronic states", "method": {"name": "r²SCAN+rVV10, with Löwdin's projections of the states", "program": "our DFT code", "known_error": "In our tests on 61 crystals, our DFT code and VASP agreed within 0.05 eV on a centre and 1 point on a share nine times in ten, but another choice of orbitals often changes a share by 10 to 60% of itself, and typically moves a centre by 0.1 eV, or by 0.3 for an early metal's d and 0.7 for a metal's p."}, "notes": ["Our DFT code projects the states on free atoms' orbitals, made orthogonal by Löwdin's method, and our own script averages over energy, so counts and shares are approximate.", "A shell's centre is the mean energy of the middle 80% of its filled states, over all its element's atoms, and its marks are the means around their 10% and 90% points. Its count includes its share of the bonds, so a formally empty shell has one too.", "Energies are from the Fermi level, and states are counted down to −17 eV. A shell may have gaps between its marks, so its centre is a mean and needn't be a level. Weight in a distant band can pull a mark far out, and the centre too.", "Densities of states are of both spins, and are converged to about 5%, except beside narrow peaks and in dips. Those at the Fermi level are averaged over about 0.1 eV, so beside a steep edge they take in its tail.", "The rest of the states lies in shells that aren't named, such as most elements' outer s, or in no orbital, as between the atoms. Most metals' empty p shells aren't projected on, so their neighbours' counts and shares take in part of that weight.", "These states are calculated without spin–orbit coupling, which would split Te 5p.", "The remaining notes are on the crystal's structure and ground state.", "r²SCAN+rVV10 can give a metal moments that are too large, or that the real one lacks, and can choose the wrong order."], "caution": "The crystal's structure or ground state is in some doubt; see the notes after the results.", "values": {"filled_shells": {"Nb 4d": {"electrons_per_atom": 4.2, "centre_eV": -2.66, "lower_mark_eV": null, "upper_mark_eV": -0.5}, "V 3d": {"electrons_per_atom": 3.9, "centre_eV": -1.59, "lower_mark_eV": -4.1, "upper_mark_eV": -0.3}, "Te 5s": {"electrons_per_atom": 1.8, "centre_eV": -11.19, "lower_mark_eV": -12.1, "upper_mark_eV": -7.6}, "Te 5p": {"electrons_per_atom": 4.2, "centre_eV": -2.83, "lower_mark_eV": -4.7, "upper_mark_eV": -1.0}}, "states_at_the_fermi_level_per_eV_per_atom": 0.29, "mean_states_per_eV_per_atom_in_ranges_from_the_fermi_level": {"−1.5 to 0 eV": 0.7, "−0.3 to 0 eV": 0.57, "0 to 0.3 eV": 0.23, "0 to 1.5 eV": 0.62}, "shares_at_the_fermi_level_percent": {"V 3d": 38, "Te 5p": 34, "Nb 4d": 24, "Te 5s": 1, "the rest": 2}, "states_at_the_fermi_level_per_eV_per_atom_of_its_element": {"Nb 4d": 0.42, "V 3d": 0.67, "Te 5s": 0.005, "Te 5p": 0.15}}, "structure": {"cell": {"a": 6.394, "b": 7.294, "c": 8.26, "beta": 121.65}, "sites": [["Nb", "1a", 0, 0, 0], ["Nb", "1b", 0, 0.5, 0], ["V", "2j", 0.5, 0.2706, 0], ["Te", "2m", 0.4934, 0, 0.7599], ["Te", "2n", 0.4911, 0.5, 0.7408], ["Te", "4o", 0.0025, 0.251, 0.7452]], "relaxed_in": "r²SCAN+rVV10", "starting_structure": "a calculated one from the Alexandria database"}, "ground_state": {"method": "r²SCAN+rVV10", "program": "our DFT code", "energy_above_hull_meV_per_atom": 62, "magnetic_order": "antiferromagnetic", "kind_of_order_is_decided_in_this_method": false}, "notes_on_the_results": {"notes": ["Part of Nb 4d lies far down, among the s bands, which pull its lower mark down to −7.0 eV, so that isn't given as a value.", "Within 1.5 eV of the Fermi level the density of states, per eV and atom and averaged over about 0.1 eV, is highest (1.07) at the lower end of that range. Within 1.5 eV of the Fermi level it is lowest (0.20) at +0.20 eV.", "The remaining notes are on the crystal's structure and ground state.", "The crystal's relaxation began in space group P2/m with 6 atoms in the primitive cell, and didn't keep that symmetry.", "The magnetic order is undecided, since the lowest states are too close to rank with confidence.", "The pattern of the opposed spins is in doubt, since the order that was lowest in rougher runs seems to lack a change of structure by which the ground state gained.", "Against the structure on which the magnetic orders were first compared, the lowest one's relaxation shifts atoms by up to 0.15 Å."]}, "run_times": {"this_property": ["Our DFT code, r²SCAN+rVV10 single point with density of states (24 atoms, 80 k-points, 490-point k-mesh for the density of states, spin-polarised): 3.9 min on 16 vCPUs (AMD EPYC)."]}}